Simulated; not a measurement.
{"material": "VAu₂ on 4H-SiC(0001)", "family": "contacts to silicon carbide", "design": {"semiconductor": "4H-SiC", "face": "(0001)", "contact": "VAu2"}, "name": "VAu₂ on 4H-SiC(0001)", "semiconductor": "4H-SiC", "semiconductor_face": "(0001)", "contact": "VAu2", "contact_structure": "relaxed from COD 1510476", "contact_space_group": "Cmcm", "spin": "none, so any magnetic order is left out", "terminating_element": null, "segregated_element": null, "method": "Periodic cells of alternating semiconductor and contact, each with two interfaces and its own orientation of the contact, which takes the strain. The learned potential PET-MAD chose each cell's endings and arrangement. Our DFT code then relaxed all but the semiconductor's middle in r²SCAN (PAW, 480 eV). A barrier joins r²SCAN's Fermi level to the bulk's HSE06 band edges through the electrostatic potential in that middle, with spin–orbit coupling in the valence edge. It is the named face's, and the interface energy is the mean of that face's and the opposite one's. The interface energy is against the bulk semiconductor and the strained contact, whose strain energy is the learned potential's, at the chemical potentials given, which are in the middle of any range that is left free, and against the pure element for any added atoms. That with no reservoir has each cell at the potentials that favour it least, of those that the two crystals allow. A relaxation has settled once its forces are under 0.12 eV/Å and the next step promises under 0.03 eV, or once they are under 0.35 eV/Å and two steps have gained under 0.03 eV.", "check_against_measurements": {"summary": "This method failed its comparison with measurements on such contacts. Against 8 published barriers of cleanly laid or reacted contacts on bare 6H-SiC, it was 0.39 eV off (root mean square), and 0.18 eV too high on average. Seven more, on oxygen-covered 3C-SiC, were 0.71 eV too low. Over all 15, the difference between two contacts was 0.51 eV off, which is worse than the 0.41 eV of predicting none, and had the right sign in only 12 of 23 pairs that differ by 0.2 eV or more. Most compounds, and interface energies, are unchecked. The calculated gaps are 0.11 to 0.14 eV under the measured ones in Hara's thesis (Kyoto University). So these values are this method's, and aren't known to be a real contact's.", "properties": {}}, "notes": ["with one cell, the barrier is that of the arrangement found, and another search could give a different one", "on this polar face the barrier is rough, as the potential's slope in the semiconductor's middle is followed in a straight line to the face", "every interface is clean and at 0 K; the search lets the outer 3 to 4 Å of each crystal mix, which for a reactive metal can take up most or all of the contact, as that may be only 11 Å thick", "the search is short and can miss the lowest arrangement, and the barriers have no image lowering or band bending", "the k-mesh is shifted to leave out the zone's centre, so states at a band's very edge aren't sampled; a negative barrier means that the Fermi level lies in the band, and its size is rough", "VASP supplied the band edges' small steps from the k-mesh to the true extrema, and the spin–orbit shift", "the search could add or remove outer atoms, so the element that meets the contact needn't be the one that usually ends this face"], "electron_barrier_eV": 1.68, "hole_barrier_eV": 1.45, "hse06_band_gap_eV": 3.14, "interface_energy_J_per_m2": 1.32, "interface_energy_with_no_reservoir_J_per_m2": 1.68, "values_are": "means over the cells", "cells_without_a_result": 0, "barrier_standard_error_eV": 0.27, "barrier_standard_error_is": "from the 0.27 eV by which such a contact's cells usually scatter", "chemical_potentials_against_the_elements_eV": {"Si": -0.36, "C": -0.36, "V": 0.02, "Au": 0.02}, "cells": [{"contact_face": "(001)", "contact_strains_percent": [-3.2, -3.8], "area_angstrom2": 57.4, "formula": "C63Au35Si70V15", "electron_barrier_eV": 1.68, "hole_barrier_eV": 1.45, "interface_energy_J_per_m2": 1.32, "rough_electron_barrier_at_the_opposite_face_eV": 1.08, "k_mesh": [4, 4, 1], "largest_force_eV_per_angstrom": 0.041, "relaxation_settled": true, "thickest_mixed_layer_angstrom": 0.0, "contact_atoms": 50, "contact_atoms_over_3.6_angstrom_from_the_semiconductors": 35, "structure_from_the_learned_potential": {"lattice_angstrom": [[-1.538, 7.991, 0.0], [-6.152, -5.327, 0.0], [1.293, -0.866, 39.305]], "species": ["V", "V", "V", "Au", "Au", "Au", "Au", "Au", "Au", "Au", "V", "Au", "V", "Au", "Au", "Si", "Si", "Si", "Si", "Si", "Si", "Si", "C", "C", "C", "C", "C", "C", "C", "Si", "Si", "Si", "Si", "Si", "Si", "Si", "C", "C", "C", "C", "C", "C", "C", "Si", "Si", "Si", "Si", "Si", "Si", "Si", "C", "C", "C", "C", "C", "C", "C", "Si", "Si", "Si", "Si", "Si", "Si", "Si", "C", "C", "C", "C", "C", "C", "C", "Si", "Si", "Si", "Si", "Si", "Si", "Si", "C", "C", "C", "C", "C", "C", "C", "Si", "Si", "Si", "Si", "Si", "Si", "Si", "C", "C", "C", "C", "C", "C", "C", "Si", "Si", "Si", "Si", "Si", "Si", "Si", "C", "C", "C", "C", "C", "C", "C", "Si", "Si", "Si", "Si", "Si", "Si", "Si", "C", "C", "C", "C", "C", "C", "C", "Si", "Si", "Si", "Si", "Si", "Si", "Si", "C", "C", "C", "C", "C", "C", "C", "Si", "Si", "Si", "Si", "Si", "Si", "Si", "Au", "Au", "Au", "Au", "Au", "Au", "Au", "V", "Au", "Au", "Au", "Au", "Au", "Au", "V", "V", "V", "Au", "Au", "Au", "Au", "Au", "Au", "V", "V", "V", "V", "V", "V", "Au", "Au", "Au", "Au", "Au", "Au"], "cartesian_positions_angstrom": [[-4.317, -4.067, -16.579], [-2.723, 0.321, -16.506], [-1.146, 4.861, -16.624], [-3.832, 5.737, -16.371], [-5.27, 1.174, -16.123], [-0.702, 2.144, -16.412], [-3.279, 3.125, -16.079], [-1.763, 7.465, -15.959], [-4.81, -1.5, -15.462], [-3.094, 1.339, -14.06], [-4.745, 4.504, -14.092], [-1.398, 4.628, -13.88], [-2.066, -1.252, -13.859], [-6.123, 1.935, -13.61], [-6.121, -3.507, -13.656], [-4.436, -2.275, -12.337], [-0.414, -0.191, -12.323], [-4.29, 2.858, -12.257], [-1.8, 2.741, -12.272], [-5.765, -0.125, -12.247], [-3.193, 5.101, -12.224], [-3.293, -0.115, -12.16], [-0.044, -0.024, -10.462], [-4.587, -2.637, -10.429], [-4.605, 2.669, -10.396], [-1.542, 2.663, -10.401], [-6.14, -0.017, -10.394], [-3.077, 5.307, -10.364], [-3.085, 0.014, -10.31], [-6.142, -3.554, -9.843], [-6.161, 1.773, -9.825], [-4.625, 4.44, -9.751], [-1.526, 4.434, -9.763], [-1.55, -0.9, -9.744], [-3.077, 1.789, -9.729], [-4.618, -0.892, -9.702], [-6.149, -3.558, -7.924], [-6.155, 1.778, -7.916], [-4.619, 4.44, -7.872], [-1.536, -0.896, -7.869], [-1.534, 4.436, -7.879], [-3.076, 1.782, -7.86], [-4.618, -0.892, -7.842], [-6.158, 3.548, -7.255], [-1.532, 0.888, -7.246], [-1.53, 6.213, -7.244], [-6.155, -1.789, -7.24], [-4.62, 0.893, -7.238], [-3.076, 3.557, -7.233], [-3.076, -1.779, -7.225], [-1.534, 0.888, -5.355], [-3.075, 3.555, -5.347], [-6.154, -1.783, -5.352], [-1.533, 6.214, -5.353], [-3.074, -1.776, -5.343], [-4.616, 0.892, -5.35], [-6.155, 3.55, -5.359], [-6.151, -3.554, -4.721], [-1.536, 4.439, -4.722], [-4.616, -0.888, -4.724], [-6.152, 1.778, -4.722], [-1.534, -0.888, -4.723], [-3.074, 1.776, -4.724], [-4.616, 4.438, -4.722], [-6.152, -3.552, -2.836], [-1.538, 4.44, -2.836], [-4.614, -0.888, -2.836], [-6.152, 1.776, -2.836], [-1.538, -0.888, -2.836], [-3.076, 1.776, -2.836], [-4.614, 4.44, -2.836], [-4.614, -2.664, -2.205], [-6.152, 0.0, -2.205], [-3.076, 0.0, -2.205], [-4.614, 2.664, -2.205], [0.0, 0.0, -2.205], [-1.538, 2.664, -2.205], [-3.076, 5.327, -2.205], [-4.614, -2.664, -0.312], [-6.152, 0.0, -0.312], [-3.076, 0.0, -0.312], [-4.614, 2.664, -0.312], [0.0, 0.0, -0.312], [-1.538, 2.664, -0.312], [-3.076, 5.327, -0.312], [-6.152, -3.552, 0.312], [-1.538, 4.44, 0.312], [-4.614, -0.888, 0.312], [-6.152, 1.776, 0.312], [-1.538, -0.888, 0.312], [-3.076, 1.776, 0.312], [-4.614, 4.44, 0.312], [-6.152, -3.552, 2.199], [-1.538, 4.44, 2.199], [-4.614, -0.888, 2.199], [-6.152, 1.776, 2.199], [-1.538, -0.888, 2.199], [-3.076, 1.776, 2.199], [-4.614, 4.44, 2.199], [-1.538, 0.888, 2.83], [-3.076, 3.552, 2.83], [-6.152, -1.776, 2.83], [-1.538, 6.215, 2.83], [-3.076, -1.776, 2.83], [-4.614, 0.888, 2.83], [-6.152, 3.552, 2.83], [-1.536, 0.888, 4.728], [-3.075, 3.551, 4.728], [-6.149, -1.773, 4.728], [-1.538, 6.216, 4.727], [-3.076, -1.775, 4.727], [-4.611, 0.888, 4.727], [-6.15, 3.553, 4.725], [-6.15, -3.549, 5.347], [-1.537, 4.44, 5.348], [-4.611, -0.885, 5.352], [-6.15, 1.776, 5.344], [-1.539, -0.888, 5.351], [-3.074, 1.775, 5.351], [-4.613, 4.441, 5.348], [-6.151, 1.776, 7.232], [-6.149, -3.549, 7.237], [-1.537, 4.44, 7.24], [-4.615, 4.444, 7.24], [-3.076, 1.776, 7.248], [-1.541, -0.889, 7.247], [-4.608, -0.883, 7.249], [-7.688, 2.664, 7.856], [-6.151, 0.002, 7.865], [-4.619, 2.67, 7.86], [-1.535, 2.665, 7.867], [-3.075, 5.322, 7.871], [-4.613, -2.659, 7.872], [-3.073, 0.004, 7.884], [-7.685, 2.66, 9.744], [-6.15, 0.004, 9.762], [-4.631, 2.679, 9.755], [-1.532, 2.66, 9.768], [-4.621, -2.649, 9.774], [-3.073, 5.312, 9.778], [-3.063, 0.012, 9.812], [-6.156, 1.775, 10.398], [-1.513, -0.896, 10.398], [-3.086, 1.807, 10.394], [-6.148, -3.567, 10.404], [-1.519, 4.432, 10.414], [-4.631, 4.452, 10.422], [-4.616, -0.872, 10.429], [-3.447, 2.401, 12.684], [-2.738, 6.711, 12.744], [-6.118, 1.698, 12.793], [-4.665, -0.779, 12.828], [-6.142, -3.762, 12.777], [-1.321, 4.16, 12.835], [-4.818, 4.814, 12.845], [-2.479, 0.533, 14.236], [-7.621, 2.384, 15.232], [-3.03, 3.264, 15.297], [-5.03, 1.475, 15.462], [-3.532, 5.922, 15.361], [-6.608, -2.922, 15.354], [-4.522, -1.173, 15.53], [-2.328, 0.646, 16.248], [-7.069, -0.256, 15.854], [-5.553, 4.145, 15.791], [-1.851, 3.415, 17.909], [-3.412, -0.978, 18.236], [-6.473, 2.561, 17.9], [-3.904, 1.739, 18.298], [-5.43, -2.75, 18.007], [-2.366, 6.145, 18.006], [-1.251, 0.728, 18.485], [-4.422, 4.351, 17.608], [-5.98, -0.093, 17.7], [-3.286, 3.135, 20.846], [-4.774, -1.36, 21.055], [-1.719, 7.581, 20.597], [-0.665, 2.265, 20.573], [-3.733, 5.796, 20.594], [-5.334, 1.335, 20.706], [-2.731, 0.495, 20.686], [-5.73, 4.021, 20.299], [-1.139, 4.901, 20.314]]}, "structure_relaxed_in_r2scan": {"lattice_angstrom": [[-1.538, 7.991, 0.0], [-6.152, -5.327, 0.0], [1.231, -0.647, 39.251]], "species": ["V", "V", "V", "Au", "Au", "Au", "Au", "Au", "Au", "Au", "V", "Au", "V", "Au", "Au", "Si", "Si", "Si", "Si", "Si", "Si", "Si", "C", "C", "C", "C", "C", "C", "C", "Si", "Si", "Si", "Si", "Si", "Si", "Si", "C", "C", "C", "C", "C", "C", "C", "Si", "Si", "Si", "Si", "Si", "Si", "Si", "C", "C", "C", "C", "C", "C", "C", "Si", "Si", "Si", "Si", "Si", "Si", "Si", "C", "C", "C", "C", "C", "C", "C", "Si", "Si", "Si", "Si", "Si", "Si", "Si", "C", "C", "C", "C", "C", "C", "C", "Si", "Si", "Si", "Si", "Si", "Si", "Si", "C", "C", "C", "C", "C", "C", "C", "Si", "Si", "Si", "Si", "Si", "Si", "Si", "C", "C", "C", "C", "C", "C", "C", "Si", "Si", "Si", "Si", "Si", "Si", "Si", "C", "C", "C", "C", "C", "C", "C", "Si", "Si", "Si", "Si", "Si", "Si", "Si", "C", "C", "C", "C", "C", "C", "C", "Si", "Si", "Si", "Si", "Si", "Si", "Si", "Au", "Au", "Au", "Au", "Au", "Au", "Au", "V", "Au", "Au", "Au", "Au", "Au", "Au", "V", "V", "V", "Au", "Au", "Au", "Au", "Au", "Au", "V", "V", "V", "V", "V", "V", "Au", "Au", "Au", "Au", "Au", "Au"], "cartesian_positions_angstrom": [[-4.311, -4.072, -16.471], [-2.719, 0.306, -16.464], [-1.115, 4.881, -16.61], [-3.786, 5.734, -16.392], [-5.248, 1.187, -16.088], [-0.671, 2.158, -16.4], [-3.241, 3.123, -16.036], [-1.75, 7.495, -15.853], [-4.781, -1.484, -15.456], [-3.087, 1.407, -13.961], [-4.695, 4.503, -14.119], [-1.35, 4.657, -13.889], [-2.048, -1.264, -13.857], [-6.121, 1.923, -13.59], [-6.138, -3.487, -13.657], [-4.424, -2.35, -12.342], [-0.408, -0.174, -12.32], [-4.334, 2.902, -12.245], [-1.798, 2.806, -12.276], [-5.754, -0.133, -12.239], [-3.144, 5.109, -12.225], [-3.294, -0.155, -12.167], [-0.047, -0.017, -10.454], [-4.587, -2.643, -10.421], [-4.608, 2.677, -10.39], [-1.551, 2.669, -10.402], [-6.144, -0.016, -10.386], [-3.08, 5.311, -10.353], [-3.095, 0.008, -10.317], [-6.148, -3.551, -9.844], [-6.167, 1.776, -9.828], [-4.623, 4.443, -9.74], [-1.534, 4.436, -9.755], [-1.553, -0.896, -9.746], [-3.082, 1.786, -9.74], [-4.625, -0.894, -9.703], [-6.151, -3.552, -7.921], [-6.159, 1.781, -7.912], [-4.62, 4.442, -7.862], [-1.541, -0.892, -7.866], [-1.537, 4.438, -7.871], [-3.079, 1.782, -7.863], [-4.62, -0.892, -7.841], [-6.162, 3.55, -7.256], [-1.535, 0.891, -7.252], [-1.535, 6.217, -7.247], [-6.158, -1.786, -7.24], [-4.624, 0.895, -7.244], [-3.078, 3.556, -7.234], [-3.077, -1.777, -7.225], [-1.537, 0.889, -5.356], [-3.078, 3.554, -5.346], [-6.155, -1.782, -5.349], [-1.535, 6.215, -5.352], [-3.076, -1.775, -5.34], [-4.619, 0.892, -5.351], [-6.157, 3.551, -5.357], [-6.153, -3.554, -4.722], [-1.538, 4.439, -4.722], [-4.617, -0.888, -4.723], [-6.154, 1.778, -4.722], [-1.536, -0.887, -4.723], [-3.077, 1.776, -4.724], [-4.617, 4.439, -4.722], [-6.152, -3.552, -2.836], [-1.538, 4.44, -2.836], [-4.614, -0.888, -2.836], [-6.152, 1.776, -2.836], [-1.538, -0.888, -2.836], [-3.076, 1.776, -2.836], [-4.614, 4.44, -2.836], [-4.614, -2.664, -2.205], [-6.152, 0.0, -2.205], [-3.076, 0.0, -2.205], [-4.614, 2.664, -2.205], [0.0, 0.0, -2.205], [-1.538, 2.664, -2.205], [-3.076, 5.327, -2.205], [-4.614, -2.664, -0.312], [-6.152, 0.0, -0.312], [-3.076, 0.0, -0.312], [-4.614, 2.664, -0.312], [0.0, 0.0, -0.312], [-1.538, 2.664, -0.312], [-3.076, 5.327, -0.312], [-6.152, -3.552, 0.312], [-1.538, 4.44, 0.312], [-4.614, -0.888, 0.312], [-6.152, 1.776, 0.312], [-1.538, -0.888, 0.312], [-3.076, 1.776, 0.312], [-4.614, 4.44, 0.312], [-6.152, -3.552, 2.199], [-1.538, 4.44, 2.199], [-4.614, -0.888, 2.199], [-6.152, 1.776, 2.199], [-1.538, -0.888, 2.199], [-3.076, 1.776, 2.199], [-4.614, 4.44, 2.199], [-1.538, 0.888, 2.83], [-3.076, 3.552, 2.83], [-6.152, -1.776, 2.83], [-1.538, 6.215, 2.83], [-3.076, -1.776, 2.83], [-4.614, 0.888, 2.83], [-6.152, 3.552, 2.83], [-1.537, 0.885, 4.723], [-3.075, 3.548, 4.723], [-6.149, -1.776, 4.722], [-1.539, 6.213, 4.722], [-3.076, -1.777, 4.721], [-4.612, 0.885, 4.721], [-6.15, 3.549, 4.719], [-6.149, -3.553, 5.347], [-1.536, 4.436, 5.349], [-4.61, -0.888, 5.354], [-6.151, 1.772, 5.344], [-1.54, -0.891, 5.353], [-3.075, 1.771, 5.353], [-4.613, 4.438, 5.348], [-6.15, 1.769, 7.225], [-6.148, -3.556, 7.229], [-1.535, 4.433, 7.234], [-4.615, 4.439, 7.232], [-3.076, 1.77, 7.243], [-1.54, -0.896, 7.243], [-4.608, -0.887, 7.245], [-7.686, 2.657, 7.856], [-6.152, -0.004, 7.871], [-4.62, 2.664, 7.86], [-1.534, 2.656, 7.866], [-3.073, 5.314, 7.872], [-4.615, -2.664, 7.872], [-3.072, -0.003, 7.893], [-7.685, 2.649, 9.741], [-6.154, -0.006, 9.762], [-4.632, 2.667, 9.75], [-1.536, 2.649, 9.761], [-4.625, -2.66, 9.766], [-3.074, 5.301, 9.772], [-3.068, -0.003, 9.818], [-6.157, 1.764, 10.4], [-1.513, -0.91, 10.4], [-3.087, 1.794, 10.402], [-6.153, -3.574, 10.39], [-1.525, 4.42, 10.415], [-4.633, 4.442, 10.414], [-4.625, -0.887, 10.437], [-3.491, 2.387, 12.676], [-2.714, 6.702, 12.726], [-6.116, 1.69, 12.794], [-4.684, -0.757, 12.822], [-6.108, -3.844, 12.739], [-1.299, 4.045, 12.784], [-4.804, 4.86, 12.789], [-2.512, 0.553, 14.339], [-7.597, 2.4, 15.179], [-2.992, 3.283, 15.273], [-5.011, 1.503, 15.513], [-3.533, 5.922, 15.289], [-6.583, -2.88, 15.277], [-4.498, -1.151, 15.559], [-2.258, 0.641, 16.236], [-7.049, -0.234, 15.841], [-5.521, 4.146, 15.745], [-1.883, 3.394, 17.946], [-3.442, -1.014, 18.221], [-6.504, 2.54, 17.882], [-3.932, 1.694, 18.299], [-5.474, -2.8, 17.897], [-2.4, 6.127, 17.919], [-1.298, 0.692, 18.564], [-4.457, 4.317, 17.549], [-6.016, -0.121, 17.708], [-3.264, 3.225, 20.784], [-4.796, -1.33, 21.076], [-1.715, 7.637, 20.709], [-0.673, 2.345, 20.527], [-3.743, 5.874, 20.537], [-5.34, 1.432, 20.774], [-2.77, 0.576, 20.679], [-5.729, 4.077, 20.228], [-1.135, 5.003, 20.247]]}}], "notes_on_the_results": {"notes": ["the search could add or remove atoms at the chemical potentials given, as if from a reservoir, and the interface energy includes what that gained; had the two crystals been their only source, with pure elements left over, the same cells would give 1.68 J/m², or less if those elements reacted in turn"]}, "run_times": ["structure search with the learned potential PET-MAD, 2 runs (183 to 220 atoms): 761 to 947 s each on 16 vCPUs (AMD EPYC, Intel Xeon).", "r²SCAN relaxation in our DFT code (183 atoms): 325 s on 16 vCPUs (AMD EPYC).", "r²SCAN single point in our DFT code (183 atoms): 3,168 s on 16 vCPUs (Intel Xeon)."]}